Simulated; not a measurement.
{"formula": "BiMn2O2(AsO4)", "space_group": "Pnma", "property": "infrared spectrum", "method": {"name": "r²SCAN+U (U = 1.7 eV on Mn), from the harmonic vibrations at Γ and the Born charges, with those charges from Berry phases, and with the electronic permittivity in HSE06", "program": "dft", "known_error": "In our tests of r²SCAN on 200 measured infrared and Raman lines of 41 crystals, half of the frequencies were within 1.6% and nine in ten within 7%, soft ones worst, but no intensity was compared with a measurement; none of those tests was on a magnet."}, "notes": ["In our tests HSE06's electronic permittivity was 5% below the measured one in MnO, and 7 to 25% below PBEsol+U's in four oxides.", "By symmetry, the optical modes are 18Ag + 12B1g + 18B2g + 12B3g, seen in Raman spectra alone; 17B1u + 11B2u + 17B3u, seen in infrared spectra alone; and 12Au, seen in neither.", "Only a few kinds of bond are examined in naming a mode's motion, so it may also stretch others.", "The lines are at their harmonic, transverse frequencies, and a negative one is imaginary. Stability away from Γ wasn't calculated. Intensities are areas, averaged over directions and for a mole of the formula as it's written. A relative one has the largest as 100, and is null where symmetry forbids the line. Brackets give the direction of the field that is absorbed. Only the main shares of the kinetic energy are given.", "The values leave out spin–orbit coupling.", "The remaining notes are on the crystal's structure and ground state.", "In our tests on oxides, the gap in r²SCAN with a U missed measured ones by 0.5 eV on average, and was about as often too wide as too narrow.", "With spin–orbit coupling a gap in r²SCAN+U is usually too narrow, so it needn't be nearer the real one than the gap without.", "r²SCAN+U can choose the wrong magnetic order, or give one to a crystal that really has none."], "caution": "The crystal's structure or ground state is in some doubt; see the notes after the results.", "structure": {"cell": {"a": 12.355, "b": 5.5, "c": 8.226}, "sites": [["Bi", "4c", 0.0911, 0.25, 0.0165], ["Mn", "4c", 0.3984, 0.25, 0.1929], ["Mn", "4c", 0.4084, 0.25, 0.7926], ["As", "4c", 0.1975, 0.25, 0.4659], ["O", "4c", 0.2373, 0.25, 0.2694], ["O", "4c", 0.306, 0.25, 0.5881], ["O", "8d", 0.0074, 0.5041, 0.8349], ["O", "8d", 0.1212, 0.503, 0.4923]], "relaxed_in": "r²SCAN+U (U = 1.7 eV on Mn)", "starting_structure": "a calculated one from the Materials Cloud three-dimensional crystals database, as copied in the data set Massive Atomic Diversity"}, "values": {"infrared_active_lines": 45, "strongest_line_cm-1": null, "as_calculated_for_the_unstable_structure": {"strongest_line_cm-1": 372, "its_intensity_km_per_mol": 1035, "total_intensity_km_per_mol": 6281, "highest_polar_longitudinal_frequency_cm-1": 901, "lines": [{"frequency_cm-1": -36, "symmetry": "B2u (∥ b)", "relative_intensity": 5, "raman_active": false, "kinetic_energy": "O 91%", "motion": "turns AsO₄ groups"}, {"frequency_cm-1": -13, "symmetry": "Au", "relative_intensity": null, "raman_active": false, "kinetic_energy": "O 69%, Mn 20%", "motion": "turns AsO₄ groups"}, {"frequency_cm-1": 37, "symmetry": "Au", "relative_intensity": null, "raman_active": false, "kinetic_energy": "Bi 76%, O 22%"}, {"frequency_cm-1": 55, "symmetry": "B3g", "relative_intensity": null, "raman_active": true, "kinetic_energy": "O 42%, As 27%, Mn 23%"}, {"frequency_cm-1": 58, "symmetry": "B3u (∥ a)", "relative_intensity": 0, "raman_active": false, "kinetic_energy": "Bi 69%, Mn 16%"}, {"frequency_cm-1": 60, "symmetry": "B1g", "relative_intensity": null, "raman_active": true, "kinetic_energy": "O 49%, Mn 26%"}, {"frequency_cm-1": 65, "symmetry": "B2u (∥ b)", "relative_intensity": 6, "raman_active": false, "kinetic_energy": "Bi 45%, O 31%"}, {"frequency_cm-1": 67, "symmetry": "Ag", "relative_intensity": null, "raman_active": true, "kinetic_energy": "Mn 35%, Bi 30%, As 20%"}, {"frequency_cm-1": 69, "symmetry": "B1u (∥ c)", "relative_intensity": 0, "raman_active": false, "kinetic_energy": "Bi 88%"}, {"frequency_cm-1": 74, "symmetry": "B2g", "relative_intensity": null, "raman_active": true, "kinetic_energy": "Bi 73%, Mn 21%"}, {"frequency_cm-1": 75, "symmetry": "B3g", "relative_intensity": null, "raman_active": true, "kinetic_energy": "O 63%, Mn 22%"}, {"frequency_cm-1": 86, "symmetry": "Ag", "relative_intensity": null, "raman_active": true, "kinetic_energy": "Bi 59%, O 16%"}, {"frequency_cm-1": 89, "symmetry": "B1u (∥ c)", "relative_intensity": 1, "raman_active": false, "kinetic_energy": "O 37%, As 34%, Mn 16%", "motion": "shifts AsO₄ groups"}, {"frequency_cm-1": 92, "symmetry": "B3u (∥ a)", "relative_intensity": 4, "raman_active": false, "kinetic_energy": "Bi 39%, O 32%, As 23%"}, {"frequency_cm-1": 104, "symmetry": "B1g", "relative_intensity": null, "raman_active": true, "kinetic_energy": "Mn 55%, O 38%"}, {"frequency_cm-1": 106, "symmetry": "B3g", "relative_intensity": null, "raman_active": true, "kinetic_energy": "Mn 50%, O 46%"}, {"frequency_cm-1": 110, "symmetry": "B2g", "relative_intensity": null, "raman_active": true, "kinetic_energy": "Mn 35%, O 27%, Bi 24%"}, {"frequency_cm-1": 112, "symmetry": "B2g", "relative_intensity": null, "raman_active": true, "kinetic_energy": "O 50%, As 33%", "motion": "shifts AsO₄ groups"}, {"frequency_cm-1": 112, "symmetry": "B3u (∥ a)", "relative_intensity": 0, "raman_active": false, "kinetic_energy": "O 38%, Mn 33%, As 21%"}, {"frequency_cm-1": 115, "symmetry": "Au", "relative_intensity": null, "raman_active": false, "kinetic_energy": "O 38%, As 36%, Mn 17%", "motion": "shifts AsO₄ groups"}, {"frequency_cm-1": 116, "symmetry": "Ag", "relative_intensity": null, "raman_active": true, "kinetic_energy": "Mn 50%, O 39%"}, {"frequency_cm-1": 117, "symmetry": "B2g", "relative_intensity": null, "raman_active": true, "kinetic_energy": "Mn 43%, Bi 30%, As 15%"}, {"frequency_cm-1": 119, "symmetry": "B1u (∥ c)", "relative_intensity": 2, "raman_active": false, "kinetic_energy": "Mn 42%, Bi 20%, As 20%"}, {"frequency_cm-1": 119, "symmetry": "B1g", "relative_intensity": null, "raman_active": true, "kinetic_energy": "O 60%, Bi 28%"}, {"frequency_cm-1": 122, "symmetry": "Ag", "relative_intensity": null, "raman_active": true, "kinetic_energy": "Bi 54%, As 20%"}, {"frequency_cm-1": 126, "symmetry": "Au", "relative_intensity": null, "raman_active": false, "kinetic_energy": "O 90%", "motion": "turns AsO₄ groups"}, {"frequency_cm-1": 130, "symmetry": "B1u (∥ c)", "relative_intensity": 3, "raman_active": false, "kinetic_energy": "O 49%, Mn 46%"}, {"frequency_cm-1": 134, "symmetry": "Ag", "relative_intensity": null, "raman_active": true, "kinetic_energy": "Bi 32%, Mn 30%, O 26%"}, {"frequency_cm-1": 135, "symmetry": "B3g", "relative_intensity": null, "raman_active": true, "kinetic_energy": "Bi 73%, O 25%"}, {"frequency_cm-1": 142, "symmetry": "B1g", "relative_intensity": null, "raman_active": true, "kinetic_energy": "O 77%"}, {"frequency_cm-1": 145, "symmetry": "B2g", "relative_intensity": null, "raman_active": true, "kinetic_energy": "Bi 54%, Mn 22%, O 19%"}, {"frequency_cm-1": 149, "symmetry": "Ag", "relative_intensity": null, "raman_active": true, "kinetic_energy": "Mn 63%, O 21%"}, {"frequency_cm-1": 151, "symmetry": "B3u (∥ a)", "relative_intensity": 0, "raman_active": false, "kinetic_energy": "Mn 84%"}, {"frequency_cm-1": 151, "symmetry": "B1g", "relative_intensity": null, "raman_active": true, "kinetic_energy": "Bi 37%, O 28%, As 22%"}, {"frequency_cm-1": 152, "symmetry": "B2u (∥ b)", "relative_intensity": 0, "raman_active": false, "kinetic_energy": "O 64%, Mn 36%", "motion": "turns AsO₄ groups"}, {"frequency_cm-1": 161, "symmetry": "B2g", "relative_intensity": null, "raman_active": true, "kinetic_energy": "Mn 75%"}, {"frequency_cm-1": 167, "symmetry": "Au", "relative_intensity": null, "raman_active": false, "kinetic_energy": "Mn 46%, O 43%"}, {"frequency_cm-1": 175, "symmetry": "B1u (∥ c)", "relative_intensity": 3, "raman_active": false, "kinetic_energy": "Mn 61%, As 16%, O 15%"}, {"frequency_cm-1": 177, "symmetry": "B2u (∥ b)", "relative_intensity": 13, "raman_active": false, "kinetic_energy": "Mn 59%, O 32%"}, {"frequency_cm-1": 186, "symmetry": "B3u (∥ a)", "relative_intensity": 14, "raman_active": false, "kinetic_energy": "Mn 33%, As 32%, O 26%"}, {"frequency_cm-1": 195, "symmetry": "Au", "relative_intensity": null, "raman_active": false, "kinetic_energy": "Mn 88%"}, {"frequency_cm-1": 201, "symmetry": "B3g", "relative_intensity": null, "raman_active": true, "kinetic_energy": "O 85%", "motion": "turns AsO₄ groups"}, {"frequency_cm-1": 203, "symmetry": "B3u (∥ a)", "relative_intensity": 3, "raman_active": false, "kinetic_energy": "Mn 53%, O 24%, Bi 16%"}, {"frequency_cm-1": 208, "symmetry": "B2u (∥ b)", "relative_intensity": 21, "raman_active": false, "kinetic_energy": "Mn 51%, O 49%"}, {"frequency_cm-1": 217, "symmetry": "Ag", "relative_intensity": null, "raman_active": true, "kinetic_energy": "Mn 51%, O 25%, As 19%"}, {"frequency_cm-1": 218, "symmetry": "B2g", "relative_intensity": null, "raman_active": true, "kinetic_energy": "Mn 40%, As 40%, O 18%"}, {"frequency_cm-1": 219, "symmetry": "B1u (∥ c)", "relative_intensity": 0, "raman_active": false, "kinetic_energy": "Mn 72%"}, {"frequency_cm-1": 229, "symmetry": "B1g", "relative_intensity": null, "raman_active": true, "kinetic_energy": "Mn 66%, O 26%"}, {"frequency_cm-1": 231, "symmetry": "B3g", "relative_intensity": null, "raman_active": true, "kinetic_energy": "Mn 62%, O 26%"}, {"frequency_cm-1": 240, "symmetry": "B1u (∥ c)", "relative_intensity": 7, "raman_active": false, "kinetic_energy": "Mn 70%, O 17%"}, {"frequency_cm-1": 241, "symmetry": "B3u (∥ a)", "relative_intensity": 0, "raman_active": false, "kinetic_energy": "Mn 83%"}, {"frequency_cm-1": 250, "symmetry": "Au", "relative_intensity": null, "raman_active": false, "kinetic_energy": "O 96%", "motion": "stretches Bi–O"}, {"frequency_cm-1": 252, "symmetry": "Ag", "relative_intensity": null, "raman_active": true, "kinetic_energy": "Mn 68%, O 16%"}, {"frequency_cm-1": 261, "symmetry": "B2g", "relative_intensity": null, "raman_active": true, "kinetic_energy": "Mn 75%, O 19%"}, {"frequency_cm-1": 263, "symmetry": "Ag", "relative_intensity": null, "raman_active": true, "kinetic_energy": "O 45%, Mn 40%"}, {"frequency_cm-1": 265, "symmetry": "B1u (∥ c)", "relative_intensity": 9, "raman_active": false, "kinetic_energy": "O 47%, Mn 36%, As 17%"}, {"frequency_cm-1": 265, "symmetry": "B2u (∥ b)", "relative_intensity": 44, "raman_active": false, "kinetic_energy": "O 90%", "motion": "stretches Bi–O"}, {"frequency_cm-1": 266, "symmetry": "B3u (∥ a)", "relative_intensity": 0, "raman_active": false, "kinetic_energy": "O 49%, Mn 41%"}, {"frequency_cm-1": 271, "symmetry": "B2g", "relative_intensity": null, "raman_active": true, "kinetic_energy": "O 46%, Mn 37%, As 16%"}, {"frequency_cm-1": 302, "symmetry": "B3g", "relative_intensity": null, "raman_active": true, "kinetic_energy": "O 86%", "motion": "stretches Mn–O"}, {"frequency_cm-1": 304, "symmetry": "B1g", "relative_intensity": null, "raman_active": true, "kinetic_energy": "O 88%", "motion": "stretches Mn–O"}, {"frequency_cm-1": 310, "symmetry": "B2u (∥ b)", "relative_intensity": 63, "raman_active": false, "kinetic_energy": "O 87%"}, {"frequency_cm-1": 326, "symmetry": "B2g", "relative_intensity": null, "raman_active": true, "kinetic_energy": "O 82%"}, {"frequency_cm-1": 328, "symmetry": "Au", "relative_intensity": null, "raman_active": false, "kinetic_energy": "O 97%", "motion": "stretches Bi–O"}, {"frequency_cm-1": 329, "symmetry": "B1u (∥ c)", "relative_intensity": 0, "raman_active": false, "kinetic_energy": "O 82%", "motion": "bends AsO₄ groups"}, {"frequency_cm-1": 335, "symmetry": "Ag", "relative_intensity": null, "raman_active": true, "kinetic_energy": "O 88%"}, {"frequency_cm-1": 337, "symmetry": "B3u (∥ a)", "relative_intensity": 0, "raman_active": false, "kinetic_energy": "O 70%, As 17%", "motion": "bends AsO₄ groups"}, {"frequency_cm-1": 337, "symmetry": "B3g", "relative_intensity": null, "raman_active": true, "kinetic_energy": "O 67%, As 26%", "motion": "bends AsO₄ groups"}, {"frequency_cm-1": 339, "symmetry": "B2u (∥ b)", "relative_intensity": 0, "raman_active": false, "kinetic_energy": "O 91%"}, {"frequency_cm-1": 347, "symmetry": "Au", "relative_intensity": null, "raman_active": false, "kinetic_energy": "O 87%", "motion": "stretches Mn–O"}, {"frequency_cm-1": 349, "symmetry": "B1g", "relative_intensity": null, "raman_active": true, "kinetic_energy": "O 89%", "motion": "bends AsO₄ groups"}, {"frequency_cm-1": 353, "symmetry": "Ag", "relative_intensity": null, "raman_active": true, "kinetic_energy": "O 84%", "motion": "stretches Mn–O and Bi–O"}, {"frequency_cm-1": 354, "symmetry": "B2g", "relative_intensity": null, "raman_active": true, "kinetic_energy": "O 83%"}, {"frequency_cm-1": 355, "symmetry": "B2u (∥ b)", "relative_intensity": 15, "raman_active": false, "kinetic_energy": "O 70%, As 16%", "motion": "stretches Mn–O"}, {"frequency_cm-1": 356, "symmetry": "Au", "relative_intensity": null, "raman_active": false, "kinetic_energy": "O 71%, As 25%", "motion": "bends AsO₄ groups"}, {"frequency_cm-1": 358, "symmetry": "B3g", "relative_intensity": null, "raman_active": true, "kinetic_energy": "O 84%", "motion": "stretches Bi–O"}, {"frequency_cm-1": 363, "symmetry": "B1g", "relative_intensity": null, "raman_active": true, "kinetic_energy": "O 72%, As 20%", "motion": "bends AsO₄ groups"}, {"frequency_cm-1": 372, "symmetry": "B1u (∥ c)", "relative_intensity": 100, "raman_active": false, "kinetic_energy": "O 84%", "motion": "stretches Mn–O and Bi–O"}, {"frequency_cm-1": 372, "symmetry": "B3u (∥ a)", "relative_intensity": 0, "raman_active": false, "kinetic_energy": "O 81%"}, {"frequency_cm-1": 383, "symmetry": "B3u (∥ a)", "relative_intensity": 69, "raman_active": false, "kinetic_energy": "O 79%, As 15%", "motion": "bends AsO₄ groups"}, {"frequency_cm-1": 390, "symmetry": "Au", "relative_intensity": null, "raman_active": false, "kinetic_energy": "O 93%", "motion": "bends AsO₄ groups"}, {"frequency_cm-1": 394, "symmetry": "B1g", "relative_intensity": null, "raman_active": true, "kinetic_energy": "O 94%", "motion": "stretches Mn–O"}, {"frequency_cm-1": 396, "symmetry": "Ag", "relative_intensity": null, "raman_active": true, "kinetic_energy": "O 73%, As 19%", "motion": "bends AsO₄ groups"}, {"frequency_cm-1": 397, "symmetry": "B2u (∥ b)", "relative_intensity": 5, "raman_active": false, "kinetic_energy": "O 96%", "motion": "bends AsO₄ groups"}, {"frequency_cm-1": 397, "symmetry": "B1u (∥ c)", "relative_intensity": 0, "raman_active": false, "kinetic_energy": "O 73%, As 20%", "motion": "bends AsO₄ groups"}, {"frequency_cm-1": 400, "symmetry": "B3g", "relative_intensity": null, "raman_active": true, "kinetic_energy": "O 96%", "motion": "stretches Mn–O"}, {"frequency_cm-1": 430, "symmetry": "B2g", "relative_intensity": null, "raman_active": true, "kinetic_energy": "O 90%", "motion": "bends AsO₄ groups"}, {"frequency_cm-1": 444, "symmetry": "B3g", "relative_intensity": null, "raman_active": true, "kinetic_energy": "O 99%", "motion": "stretches Bi–O"}, {"frequency_cm-1": 444, "symmetry": "B1g", "relative_intensity": null, "raman_active": true, "kinetic_energy": "O 99%", "motion": "stretches Bi–O"}, {"frequency_cm-1": 455, "symmetry": "Ag", "relative_intensity": null, "raman_active": true, "kinetic_energy": "O 82%, As 16%", "motion": "bends AsO₄ groups"}, {"frequency_cm-1": 479, "symmetry": "B2g", "relative_intensity": null, "raman_active": true, "kinetic_energy": "O 83%", "motion": "bends AsO₄ groups"}, {"frequency_cm-1": 479, "symmetry": "B3u (∥ a)", "relative_intensity": 11, "raman_active": false, "kinetic_energy": "O 94%", "motion": "stretches Mn–O"}, {"frequency_cm-1": 482, "symmetry": "B1u (∥ c)", "relative_intensity": 9, "raman_active": false, "kinetic_energy": "O 84%", "motion": "bends AsO₄ groups"}, {"frequency_cm-1": 494, "symmetry": "B3u (∥ a)", "relative_intensity": 2, "raman_active": false, "kinetic_energy": "O 89%", "motion": "bends AsO₄ groups"}, {"frequency_cm-1": 505, "symmetry": "Ag", "relative_intensity": null, "raman_active": true, "kinetic_energy": "O 97%", "motion": "stretches Mn–O and Bi–O"}, {"frequency_cm-1": 507, "symmetry": "B1u (∥ c)", "relative_intensity": 0, "raman_active": false, "kinetic_energy": "O 91%", "motion": "stretches Mn–O"}, {"frequency_cm-1": 509, "symmetry": "B2g", "relative_intensity": null, "raman_active": true, "kinetic_energy": "O 96%", "motion": "stretches Mn–O"}, {"frequency_cm-1": 519, "symmetry": "Ag", "relative_intensity": null, "raman_active": true, "kinetic_energy": "O 97%", "motion": "stretches Mn–O and Bi–O"}, {"frequency_cm-1": 521, "symmetry": "B2g", "relative_intensity": null, "raman_active": true, "kinetic_energy": "O 96%", "motion": "stretches Mn–O and Bi–O"}, {"frequency_cm-1": 559, "symmetry": "B3u (∥ a)", "relative_intensity": 2, "raman_active": false, "kinetic_energy": "O 97%", "motion": "stretches Bi–O"}, {"frequency_cm-1": 562, "symmetry": "B1u (∥ c)", "relative_intensity": 0, "raman_active": false, "kinetic_energy": "O 97%", "motion": "stretches Bi–O"}, {"frequency_cm-1": 771, "symmetry": "B2u (∥ b)", "relative_intensity": 78, "raman_active": false, "kinetic_energy": "O 80%, As 20%", "motion": "stretches As–O antisymmetrically"}, {"frequency_cm-1": 771, "symmetry": "Au", "relative_intensity": null, "raman_active": false, "kinetic_energy": "O 80%, As 20%", "motion": "stretches As–O antisymmetrically"}, {"frequency_cm-1": 784, "symmetry": "B3g", "relative_intensity": null, "raman_active": true, "kinetic_energy": "O 80%, As 20%", "motion": "stretches As–O antisymmetrically"}, {"frequency_cm-1": 784, "symmetry": "B1g", "relative_intensity": null, "raman_active": true, "kinetic_energy": "O 80%, As 20%", "motion": "stretches As–O antisymmetrically"}, {"frequency_cm-1": 805, "symmetry": "B1u (∥ c)", "relative_intensity": 38, "raman_active": false, "kinetic_energy": "O 82%, As 18%", "motion": "stretches As–O antisymmetrically"}, {"frequency_cm-1": 809, "symmetry": "Ag", "relative_intensity": null, "raman_active": true, "kinetic_energy": "O 82%, As 18%", "motion": "stretches As–O antisymmetrically"}, {"frequency_cm-1": 827, "symmetry": "B3u (∥ a)", "relative_intensity": 21, "raman_active": false, "kinetic_energy": "O 86%", "motion": "stretches As–O antisymmetrically"}, {"frequency_cm-1": 832, "symmetry": "B1u (∥ c)", "relative_intensity": 6, "raman_active": false, "kinetic_energy": "O 94%", "motion": "stretches As–O"}, {"frequency_cm-1": 833, "symmetry": "B3u (∥ a)", "relative_intensity": 0, "raman_active": false, "kinetic_energy": "O 91%", "motion": "stretches As–O"}, {"frequency_cm-1": 833, "symmetry": "Ag", "relative_intensity": null, "raman_active": true, "kinetic_energy": "O 95%", "motion": "stretches As–O"}, {"frequency_cm-1": 835, "symmetry": "B2g", "relative_intensity": null, "raman_active": true, "kinetic_energy": "O 92%", "motion": "stretches As–O"}, {"frequency_cm-1": 839, "symmetry": "B2g", "relative_intensity": null, "raman_active": true, "kinetic_energy": "O 87%", "motion": "stretches As–O"}, {"frequency_cm-1": 857, "symmetry": "B1u (∥ c)", "relative_intensity": 17, "raman_active": false, "kinetic_energy": "O 88%", "motion": "stretches As–O"}, {"frequency_cm-1": 859, "symmetry": "Ag", "relative_intensity": null, "raman_active": true, "kinetic_energy": "O 87%", "motion": "stretches As–O"}, {"frequency_cm-1": 871, "symmetry": "B3u (∥ a)", "relative_intensity": 33, "raman_active": false, "kinetic_energy": "O 86%", "motion": "stretches As–O antisymmetrically"}, {"frequency_cm-1": 900, "symmetry": "B2g", "relative_intensity": null, "raman_active": true, "kinetic_energy": "O 82%, As 17%", "motion": "stretches As–O antisymmetrically"}]}}, "ground_state": {"method": "r²SCAN+U", "program": "dft", "energy_above_hull_meV_per_atom": 4, "magnetic_order": "antiferromagnetic"}, "notes_on_the_results": {"notes": ["No line or strength counts as a value, since the structure is unstable.", "The Born charges, as means over directions and each element's atoms, are 3.63 for Bi, 2.45 for Mn, 3.57 for As and −2.02 for O. A line's dipole needn't follow from the mean Born charges, since their principal values run from 2.34 to 4.85 for Bi, from 1.84 to 3.10 for Mn and from −3.07 to −1.18 for O.", "An imaginary frequency means that in r²SCAN+U the crystal would distort along that vibration. Moving the atoms along the vibration at 36i cm⁻¹ would lower the space group to Pna2_1.", "The remaining notes are on the crystal's structure and ground state.", "The ground state's band edges weren't searched for again with spin–orbit coupling, so its gap with that may be too wide."]}, "run_times": {"this_property": ["r²SCAN+U finite-difference Γ-point phonons with their ground state (40 atoms, 36 k-points, spin-polarised): 33 min on 16 vCPUs (AMD EPYC).", "r²SCAN+U single point with Berry-phase polarisation, 37 runs (40 atoms, 72 k-points, spin-polarised): 37 s to 1.9 min each on 16 vCPUs (AMD EPYC), summing to 46 min.", "HSE06 single point (40 atoms, 12 k-points, spin-polarised): 75 s on 16 vCPUs (AMD EPYC).", "HSE06 DFPT permittivity and Born charges with their ground state (40 atoms, 12 k-points, further k-points of its own for the field's response, spin-polarised): 20 min on 32 vCPUs (AMD EPYC).", "Together these used 32 vCPU-hours."]}}